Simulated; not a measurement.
{"formula": "InCl3", "space_group": "C2/m", "property": "relaxed structure and ground state", "method": {"name": "SCAN", "program": "VASP 6.6.1", "in_general": "The crystal is relaxed with density functional theory in VASP, a plane-wave PAW code, using SCAN, a meta-GGA functional, with spin. DFT starts from a learned potential's guess (PET-MAD or PET-OMat) where that lies near the starting structure, and from the starting structure too where the guess goes far. A few collinear magnetic orders are tried wherever a moment survives, and the relaxation keeps the starting symmetry unless such an order lowers it. All this is at 0 K, for perfectly ordered crystals, without zero-point energy, spin–orbit coupling, a Hubbard U or long-range dispersion forces. VASP gives the energies, forces and stresses, and our own optimiser moves the atoms and the cell, with the stress corrected for the finite cutoff."}, "structure": {"cell": {"a": 6.463, "b": 11.174, "c": 6.441, "beta": 109.04}, "sites": [["In", "4g", 0, 0.1666, 0], ["Cl", "4i", 0.2199, 0, 0.238], ["Cl", "8j", 0.2456, 0.1776, 0.7641]], "relaxed_in": "SCAN", "starting_structure": "a calculated one from the Materials Cloud three-dimensional crystals database, as copied in the data set Massive Atomic Diversity", "before_relaxation": {"space_group": "C2/m", "cell": {"a": 6.454, "b": 11.174, "c": 6.597, "beta": 108.52}, "sites": [["In", "4g", 0, 0.1666, 0], ["Cl", "4i", 0.2167, 0, 0.2319], ["Cl", "8j", 0.2466, 0.1786, 0.7694]]}}, "values": {"volume_Å3_per_atom": 27.48, "density_g_per_cm3": 3.34, "formation_energy_eV_per_atom": -1.384, "band_gap_eV": 4.14, "least_direct_gap_eV": 4.24, "magnetic_order": "none"}, "notes_on_the_results": {"notes": ["Relaxed InCl₃: space group C2/m, 8 atoms in the primitive cell, 27.48 Å³ per atom, 3.34 g/cm³", "Neighbours: In has 6 Cl at 2.53 Å [InCl₆ octahedron, angles 85 to 94°]. Cl1 has 2 In at 2.53 Å (95° apart). Cl2 has 2 In at 2.53 Å (95° apart). The shortest In–In distance is 3.72 Å.", "The strongest bonds, judged by their lengths, form layers, and the shortest contact between those is Cl–Cl at 3.78 Å.", "Formation energy: −1.384 eV per atom, from tetragonal In (space group I4/mmm) and Cl₂ molecules.", "Magnetism: no moments survive from a start with parallel spins.", "Band gap (SCAN): 4.14 eV, indirect, from the zone-boundary point k = (0, 1, 0) to Γ. The least direct gap is 4.24 eV, at Γ. Here k is in the reciprocal axes of the conventional cell."]}, "run_times": {"this_calculation": ["VASP, SCAN single point (8 atoms, 3×3×3 k-mesh, spin-polarised, light settings): 2.6 min on 4 vCPUs (AMD EPYC).", "The learned potential PET-OMat, finite-difference Hessian to precondition DFT's relaxation, 2 runs (8 atoms): 9 to 14 s each on 4 vCPUs.", "VASP, SCAN relaxation, 2 runs (8 atoms): 7.3 min (96 k-points, 4 steps) and 7.9 min (3×3×3 k-mesh, 7 steps) on 16 vCPUs (AMD EPYC).", "VASP, SCAN single point with band energies (8 atoms, 36 k-points, bands at 155 k-points): 3.8 min on 16 vCPUs (AMD EPYC).", "Together these used 5.3 vCPU-hours."]}}